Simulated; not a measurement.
{"formula": "CN", "space_group": "Pnnm", "property": "dielectric response", "method": {"name": "r²SCAN perturbation theory, at 0 K", "program": "dft", "known_error": "In our tests against measurements, in r²SCAN, electronic permittivities of main-group and closed-shell compounds were typically 4% too high (65 crystals), and static ones under 20 were 4% off (85, mostly measured at room temperature)."}, "notes": ["The indices and the reflectance, at normal incidence, hold well below the gap and above the vibrations, and the polarisability is by Clausius and Mossotti's relation. A single permittivity is a mean over directions, and the single index and the reflectance follow from the mean electronic permittivity. The principal indices are listed lowest first, and the birefringence is their spread.", "Tensors have x along a and y in the plane of a and b, and a Born tensor is that of the atom at its site's listed position, with a row for each direction of the field.", "The listed frequencies are harmonic, at Γ and transverse, with each degenerate set given once. Stability away from Γ wasn't calculated.", "The remaining notes are on the crystal's structure and ground state.", "The gap in r²SCAN is typically 20 to 30% too narrow, by our tests."], "caution": "Some of these results are doubtful; see the notes after them.", "structure": {"cell": {"a": 3.933, "b": 5.293, "c": 2.363}, "sites": [["C", "4g", 0.0493, 0.1458, 0], ["N", "4g", 0.2572, 0.6917, 0]], "relaxed_in": "r²SCAN", "starting_structure": "a calculated one from the Materials Cloud three-dimensional crystals database, as copied in the data set Massive Atomic Diversity"}, "values": {"static_permittivity": 6.52, "electronic_permittivity": 5.05, "ionic_permittivity": 1.46, "refractive_index": 2.25, "principal_refractive_indices": [2.165, 2.267, 2.308], "birefringence": 0.143, "reflectance_below_the_gap": 0.148, "electronic_polarisability_Å3_per_formula_unit": 1.69, "static_permittivity_tensor": [[7.45, 0, 0], [0, 6.12, 0], [0, 0, 5.98]], "electronic_permittivity_tensor": [[5.33, 0, 0], [0, 4.69, 0], [0, 0, 5.14]], "born_charges_e": [{"site": "C", "mean": 1.54, "tensor": [[1.83, -0.6, 0], [-0.45, 1.28, 0], [0, 0, 1.52]]}, {"site": "N", "mean": -1.54, "tensor": [[-1.83, 0.36, 0], [0.25, -1.28, 0], [0, 0, -1.52]]}], "infrared_active_frequencies_cm-1": [440, 761, 830, 914, 1289, 1301, 1348], "permittivity_that_each_adds": [0.12, 0.27, 0.26, 0.18, 0.33, 0.28, 0.04], "other_optical_frequencies_cm-1": [298, 440, 561, 631, 712, 762, 934, 990, 1066, 1216, 1219, 1280, 1340, 1351], "highest_polar_longitudinal_frequency_cm-1": 1413}, "measured": ["Measured on C2N2 (Pbca): highest zone-centre phonon 2340 cm⁻¹ (20 K, Raman spectroscopy).", "Measured on C2N2 (Pbca): refractive index 1.462 (film, at 670 nm, 100 K, two-laser interferometry)."], "ground_state": {"method": "r²SCAN", "program": "dft", "energy_above_hull_meV_per_atom": 405, "magnetic_order": "none"}, "notes_on_the_results": {"notes": ["The k-mesh may be coarse for the vibrations. It wasn't refined further, since a small error in their forces would change the static permittivity by under 4%.", "Of the 1.46 that the ions add to the mean permittivity, 0.33 comes from the vibration at 1289 cm⁻¹ (kinetic energy 51% N and 49% C), 0.28 from that at 1301 cm⁻¹ (54% C and 46% N) and 0.27 from that at 761 cm⁻¹ (67% N and 33% C). The lowest vibration that adds 0.1 or more is at 440 cm⁻¹ (91% N), and adds 0.12. The polar vibrations' mean frequency, weighted by what each adds and taken over inverse squares, is 845 cm⁻¹.", "The lowest optical vibration's kinetic energy is 79% N and 21% C, and the highest one's 53% C and 47% N.", "The structure's symmetry forbids piezoelectricity."]}, "run_times": {"this_property": ["r²SCAN DFPT Γ-point phonons, permittivity and Born charges with their ground state (8 atoms, 168 k-points, further k-points of its own for the field's response): 9 s on 16 vCPUs (AMD EPYC)."]}}